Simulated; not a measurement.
{"formula": "PbAs2O6", "space_group": "P-31m", "property": "point defect", "of": {"defect": "Cl on O's site"}, "method": {"name": "HSE06 supercell at one k-point, with the atoms held where r²SCAN left them after a search in PBEsol, and corrected for its size", "program": "VASP 6.6.1, with our DFT code for the band gap and the permittivities, and pydefect 0.10.1 for the correction"}, "notes": ["Charges from +1 to −3 were calculated, in a supercell of 72 atoms whose images lie 9.8 Å apart. There, at one mean-value k-point, away from Γ, VASP relaxed 20 defect structures with PBEsol, and then, with r²SCAN, the best at each charge that the defect held. A relaxation stops, often at its first step in the second functional, once it is predicted to gain under 4 meV more in the first or 8 meV in the second, and that gain is counted. One that runs out of steps may have up to 50 meV left. The size correction (after Kumagai and Oba) uses a static permittivity of 15 to 26 by axis.", "The study in r²SCAN has these doubts. A charge more negative than −1 would be unusual for this defect, and isn't counted. Its last electrons may be trapped on the host's atoms beside it. Whether a charge more negative than −1 is stable isn't known, since that turns on an energy that this method can't give. The hybrid ran only on its structures, so a level beside a charge of −3 isn't settled here either.", "Only the nearest neighbours are listed, so longer bonds may be left out.", "In such a compound of Pb, HSE06's gap may be too wide as well as too narrow, and the levels' depths err with it.", "The remaining notes are on the crystal's structure and ground state.", "The gap in r²SCAN is typically 20 to 30% too narrow, by our tests.", "With spin–orbit coupling a gap in r²SCAN is usually too narrow, so it needn't be nearer the real one than the gap without."], "caution": "Some of these results are doubtful; see the notes after them.", "structure": {"cell": {"a": 4.889, "c": 5.528}, "sites": [["Pb", "1a", 0, 0, 0], ["As", "2d", "1/3", "2/3", 0.5], ["O", "6k", 0.3841, 0, 0.3127]], "relaxed_in": "r²SCAN", "starting_structure": "a calculated one from the Materials Project"}, "values": {"host_band_gap_eV": 3.86, "stable_charges": [1, -1], "further_charges_may_be_stable": true, "transition_levels": [{"charges": "+1/-1", "above_valence_band_eV": 2.76, "below_conduction_band_eV": 1.1}]}, "ground_state": {"method": "r²SCAN", "program": "our DFT code", "energy_above_hull_meV_per_atom": 0, "magnetic_order": "none"}, "notes_on_the_results": {"notes": ["VASP then ran HSE06 on five of the defect's structures and on the perfect cell, with the atoms held. Those are the states that were stable in r²SCAN or might become so, and the hybrid hasn't tested any other charge. The valence-band top is the perfect cell's highest level, moved by r²SCAN's step from its k-point to the true top, and the gap of 3.9 eV is HSE06's by our DFT code. These values leave out spin–orbit coupling, which narrows the ground state's gap by 0.17 eV.", "As the Fermi level rises through the gap, the defect's charge seems to go from +1 to −1, then −3. (+1/−1) lies 2.76 eV above the valence-band top and 1.10 eV below the conduction-band bottom. It takes more than one electron at once (negative U), and there the charge 0 lies 0.29 eV higher. (−1/−3) isn't settled, and came out 2.81 eV above the valence-band top and 1.05 eV below the conduction-band bottom. It takes more than one electron at once (negative U), and there the charge −2 lies 0.30 eV higher.", "Counting from the valence-band top, the study from r²SCAN's energies, in the same gap, has (+1/−1) at 2.67 eV; (−1/−3) at 2.73 eV. Not all of that study's levels are settled.", "At a charge of +1, it has 2 As at 2.46 Å, 2 Pb at 2.71 to 3.17 Å and 5 O at 2.77 to 2.86 Å, where O had 2 As at 1.84 Å, 5 O at 2.36 to 2.63 Å and 1 Pb at 2.55 Å, and lies 0.7 Å off the site. At a charge of −1, it has 4 O at 2.60 to 2.95 Å, 2 Pb at 2.66 to 2.90 Å and 2 As at 2.70 to 2.80 Å, where O had 2 As at 1.84 Å, 1 Pb at 2.55 Å and 2 O at 2.63 Å, and lies 1.2 Å off the site. At a charge of −3, it has 2 Pb at 2.55 to 2.82 Å, 5 O at 2.71 to 3.07 Å and 2 As at 2.76 to 3.03 Å, where O had 2 As at 1.84 Å, 1 Pb at 2.55 Å and 2 O at 2.63 Å, and lies 1.2 Å off the site, and one O atom has moved 1.1 Å away from the defect's site."], "on_the_method": {"known_error": "Twenty donors' levels were 0.13 eV from measured ones on average, but the eight deeper than 0.1 eV were 0.3 off and the worst 1.2."}}, "run_times": {"this_property": ["Our DFT code, r²SCAN single point (9 atoms, 81 k-points): 6 s on 4 vCPUs (Intel Xeon).", "Our DFT code, HSE06 single point with band energies (9 atoms, 4×4×4 k-mesh, bands at 1 k-point): 9 s on 16 vCPUs (Intel Xeon).", "Our DFT code, r²SCAN single point with band energies (9 atoms, 6×6×6 k-mesh, bands at 4 k-points): 6 s on 4 vCPUs (Intel Xeon).", "Our DFT code, r²SCAN DFPT Γ-point phonons, permittivity and Born charges with their ground state (9 atoms, 81 k-points, further k-points of its own for the field's response): 8 s on 16 vCPUs (AMD EPYC).", "pydefect, finite-size charge corrections, 25 runs: 2 to 5 s each on 4 vCPUs, summing to 79 s.", "Its runs, timed or not, include those on the perfect crystal, and the semilocal search for the defect's structures."]}}